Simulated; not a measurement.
{"material": "amorphous SiO₂/largely crystalline HfO₂ with an oxide layer of 50% Mo and 50% Pr", "family": "dipole layers between amorphous silica and largely crystalline hafnia", "design": {"dopant": "Pr", "codopant": "Mo", "share": 50}, "added_cations_1e14_per_cm2": {"Mo": 3.63, "Pr": 3.63}, "method": "Learned potentials made this structure. NEP89 quenched the two films, and PET-MAD relaxed them, and then, with every mass set to 25 u, melted the middle of the stack at 5000 K, held it at 3200 K for 4.5 ps, cooled it to 1400 K in 9 ps and then to 100 K, and relaxed it. r²SCAN in our DFT code at 500 eV (PAW, Γ point, dipole correction) then relaxed it for up to 12 steps, towards 0.12 eV/Å. Atoms tagged 0 stayed where the potentials put them, and those tagged 2 moved as one body. The undoped stacks' and crystalline oxides' values were calculated beforehand in our DFT code, with the same PAW files. A threshold shift is the vacuum step of a blank, which is the same stack with a layer of HfO₂, less this stack's. The learned potential is poor for open 4f shells, so it melted La in place of Pr, and only the DFT relaxation tells the two apart. There Pr is trivalent, with its 4f electrons held in the core, so their levels are left out of the gap.", "check_against_measurements": "This method missed its check: for six elements, differences between mean shifts were 0.32 V off, where 0.25 was allowed and predicting no change gives 0.44. That supports a large change's direction, and not its size. The other quantities are unchecked. No measured shift was compared for Mo. No measured shift was compared for Pr.", "limits": "There is no silicon channel, gate metal or fixed charge, and the layer was put at the interface by hand. The potentials have no explicit long-range electrostatics. PET-MAD's energies favour large dipoles more than r²SCAN's do, so it probably exaggerates differences between layers. The slab's free faces can set its gap. The melt's height is fixed by an assumed volume for each oxide, which the added thickness mostly repeats.", "note": "This is one small glass. Its step scatters from glass to glass by 0.6 to 1.2 V, depending on the layer, so only the mean of many is a prediction. A state's shares are as our DFT code divides it among the atoms, and another division would give other shares.", "caution": "Some of these results are doubtful; see the notes after them.", "zero_of_the_shifts": "The blank only adds HfO₂ to HfO₂, which should shift nothing, yet its vacuum step lies 0.26 ± 0.05 V from that of the stack with no layer, for an unknown cause. So the zero of these shifts is unsure by about that much, and those from the blank were mostly more negative than the measured ones.", "threshold_shift_of_all_cells_V": {"mean": -0.447, "standard_error": 0.077, "cells": 127, "mean_from_the_stack_with_no_layer": -0.185}, "r2SCAN": {"vacuum_step_hafnia_less_silica_eV": -2.023, "slab_gap_eV": 2.799, "highest_filled_state_shares": {"O": 0.96, "Si": 0.04, "Hf": 0.0, "Mo": 0.0, "Pr": 0.01}, "lowest_empty_state_shares": {"O": 0.36, "Si": 0.01, "Hf": 0.02, "Mo": 0.61, "Pr": 0.0}, "threshold_shift_V": 0.201, "largest_force_left_eV_per_angstrom": 0.192, "dopants": {"Mo": {"effective_coordination_number": 4.21, "oxygen_bond_angstrom": 1.801, "share_of_its_oxygens_on_Si": 0.22, "share_of_its_oxygens_on_Hf": 0.39}, "Pr": {"effective_coordination_number": 5.25, "oxygen_bond_angstrom": 2.417, "share_of_its_oxygens_on_Si": 0.24, "share_of_its_oxygens_on_Hf": 0.48}}, "Si_O_Si_bridges": 44, "oxygens_on_one_Si": 8, "O_O_bonds": 0}, "structure_from_the_learned_potentials": {"cell_angstrom": [10.5, 10.5, 30.0], "elements": "O O Si O O O O O O Si Si Si Si O O Si O Si O O O Si Si O O Si O O Si O O O O Si O Si Si O O Si O O O O O O O O Si O O O Si O O O O Si Si Si Si O Si Si O O O O O Si O O Hf O O Hf O Hf Hf O O O Hf Hf O O Hf O Hf O Hf O O O Hf O Hf O O O O O Hf O O O O O O O O O O O O O O O O Hf O O Hf Hf O O O Hf O O Hf Hf O O O Hf O O Hf Hf O Hf Hf Hf O O O Mo O O O O O O O O O Mo O Pr O Pr Mo Pr Pr O Mo O O O", "tags": "11001001010010001110111011101010100111100110100101100101011000010011101021212121212121112222221211111221222211121111211111121122221122221221212211111111111111111111111111", "positions_angstrom": [[8.776, 4.431, 11.111], [4.532, 8.473, 9.858], [0.344, 5.976, 6.139], [9.718, 9.804, 5.328], [1.929, 2.435, 10.055], [4.152, 6.838, 7.826], [7.251, 0.693, 5.212], [10.015, 2.83, 12.677], [0.529, 8.757, 7.447], [7.215, 0.56, 11.17], [0.458, 9.596, 8.819], [3.5, 6.407, 6.399], [2.998, 5.283, 11.268], [6.832, 5.11, 6.69], [0.654, 3.058, 7.871], [5.507, 4.121, 6.558], [6.848, 0.006, 9.698], [9.706, 9.351, 11.337], [7.879, 5.718, 9.052], [6.113, 8.684, 7.832], [3.081, 0.201, 10.531], [4.854, 3.772, 9.629], [7.469, 5.254, 10.55], [4.323, 5.068, 5.942], [9.718, 7.885, 11.906], [2.064, 9.571, 11.063], [3.335, 4.331, 12.55], [5.189, 3.599, 8.066], [0.66, 2.099, 9.141], [5.562, 2.706, 5.686], [6.114, 4.406, 10.421], [8.28, 10.356, 7.416], [5.976, 0.601, 12.249], [6.818, 10.139, 8.099], [4.544, 0.043, 5.296], [3.144, 1.745, 10.853], [3.476, 3.008, 13.424], [5.639, 8.25, 12.311], [9.621, 9.386, 9.703], [5.759, 1.071, 5.849], [3.595, 9.379, 7.446], [4.11, 6.429, 11.462], [4.556, 2.339, 10.353], [9.48, 6.137, 7.069], [2.878, 1.825, 12.47], [8.721, 3.647, 7.42], [3.735, 7.748, 5.437], [1.63, 8.865, 9.68], [0.486, 8.895, 5.812], [0.669, 10.109, 11.725], [7.339, 6.328, 11.755], [1.92, 6.02, 6.617], [4.563, 8.34, 8.25], [7.691, 2.111, 11.268], [1.916, 9.595, 5.368], [3.5, 4.618, 9.861], [0.292, 7.362, 5.243], [4.331, 7.995, 11.389], [6.031, 1.398, 13.653], [8.717, 0.44, 5.944], [3.476, 9.358, 5.818], [0.119, 4.393, 5.661], [10.071, 3.192, 6.655], [9.129, 2.845, 11.345], [9.642, 1.796, 5.942], [0.574, 0.648, 8.443], [1.473, 5.69, 11.321], [2.978, 8.658, 12.016], [7.522, 1.812, 14.255], [8.234, 5.179, 7.557], [8.405, 10.182, 11.812], [5.866, 0.78, 7.446], [6.599, 5.855, 23.261], [0.244, 4.684, 14.916], [4.85, 6.969, 22.97], [6.745, 6.801, 19.268], [6.597, 4.482, 24.733], [4.657, 4.292, 20.608], [1.351, 3.192, 24.361], [4.845, 7.76, 19.177], [3.1, 4.483, 24.732], [7.873, 2.733, 19.575], [8.35, 8.442, 24.357], [3.312, 1.443, 19.386], [1.352, 9.697, 22.774], [4.416, 5.213, 18.87], [8.496, 4.234, 20.659], [10.127, 5.646, 21.136], [3.098, 5.855, 23.259], [3.099, 9.732, 24.733], [10.1, 0.609, 23.257], [10.1, 4.485, 24.734], [3.1, 2.042, 24.788], [6.6, 7.292, 24.786], [1.353, 9.525, 20.617], [1.351, 4.446, 22.777], [10.138, 6.869, 19.345], [10.09, 6.237, 17.209], [2.838, 3.073, 20.558], [1.554, 0.425, 19.128], [5.164, 2.57, 19.847], [8.348, 4.447, 22.778], [8.35, 3.191, 24.361], [5.703, 0.456, 14.943], [10.1, 2.044, 24.785], [3.099, 7.291, 24.784], [4.85, 1.72, 22.971], [10.1, 7.295, 24.785], [8.464, 5.511, 19.203], [9.014, 1.408, 16.287], [3.064, 8.277, 20.893], [8.348, 9.696, 22.773], [8.239, 0.113, 19.027], [10.147, 8.283, 20.828], [6.604, 0.309, 21.122], [2.426, 5.471, 16.628], [8.349, 6.971, 22.969], [10.26, 3.145, 20.428], [6.68, 8.237, 20.834], [6.581, 1.242, 19.313], [3.078, 5.642, 21.115], [4.836, 0.065, 19.094], [7.821, 7.732, 16.121], [6.599, 0.606, 23.26], [3.16, 0.285, 21.163], [10.097, 0.281, 21.065], [10.099, 9.735, 24.727], [1.351, 8.442, 24.357], [4.849, 9.693, 22.776], [1.351, 1.723, 22.97], [8.431, 9.404, 20.639], [1.302, 4.315, 20.719], [4.851, 4.444, 22.775], [6.6, 2.042, 24.786], [6.6, 9.733, 24.732], [4.85, 8.439, 24.359], [8.408, 7.99, 18.987], [8.349, 1.723, 22.969], [3.099, 0.606, 23.261], [3.032, 6.864, 19.415], [1.349, 6.972, 22.968], [4.866, 9.268, 20.681], [10.099, 5.857, 23.261], [4.851, 3.191, 24.359], [9.677, 8.644, 16.424], [7.336, 9.745, 16.579], [5.572, 5.739, 13.942], [0.709, 4.995, 16.592], [3.214, 2.454, 17.7], [8.243, 6.695, 14.368], [6.35, 8.186, 14.795], [5.062, 2.704, 13.715], [1.42, 10.442, 15.657], [1.39, 8.043, 19.013], [6.407, 1.877, 17.224], [6.509, 5.297, 20.914], [6.736, 6.631, 17.271], [7.283, 0.902, 16.002], [9.858, 2.266, 10.042], [4.245, 3.901, 16.645], [0.415, 3.371, 17.246], [10.03, 1.539, 18.732], [6.557, 7.006, 13.429], [10.26, 5.965, 12.749], [0.357, 1.996, 14.602], [1.327, 5.486, 19.108], [0.279, 9.202, 15.112], [9.79, 10.224, 14.092], [2.699, 3.047, 14.826], [0.894, 7.761, 14.31]]}, "structure_after_r2SCAN": {"cell_angstrom": [10.5, 10.5, 30.0], "elements": "O O Si O O O O O O Si Si Si Si O O Si O Si O O O Si Si O O Si O O Si O O O O Si O Si Si O O Si O O O O O O O O Si O O O Si O O O O Si Si Si Si O Si Si O O O O O Si O O Hf O O Hf O Hf Hf O O O Hf Hf O O Hf O Hf O Hf O O O Hf O Hf O O O O O Hf O O O O O O O O O O O O O O O O Hf O O Hf Hf O O O Hf O O Hf Hf O O O Hf O O Hf Hf O Hf Hf Hf O O O Mo O O O O O O O O O Mo O Pr O Pr Mo Pr Pr O Mo O O O", "tags": "11001001010010001110111011101010100111100110100101100101011000010011101021212121212121112222221211111221222211121111211111121122221122221221212211111111111111111111111111", "positions_angstrom": [[8.794, 4.382, 11.113], [4.548, 8.392, 9.876], [0.344, 5.976, 6.139], [9.718, 9.804, 5.328], [1.978, 2.443, 9.995], [4.152, 6.838, 7.826], [7.251, 0.693, 5.212], [9.909, 2.711, 12.724], [0.529, 8.757, 7.447], [7.223, 0.534, 11.136], [0.458, 9.596, 8.819], [3.5, 6.407, 6.399], [2.937, 5.21, 11.307], [6.832, 5.11, 6.69], [0.654, 3.058, 7.871], [5.507, 4.121, 6.558], [6.857, -0.036, 9.685], [9.751, 9.379, 11.351], [7.905, 5.713, 9.053], [6.113, 8.684, 7.832], [3.11, 0.176, 10.337], [4.88, 3.802, 9.632], [7.514, 5.251, 10.551], [4.323, 5.068, 5.942], [9.835, 7.94, 11.966], [2.095, 9.609, 11.014], [3.34, 4.207, 12.546], [5.189, 3.599, 8.066], [0.676, 2.097, 9.136], [5.562, 2.706, 5.686], [6.131, 4.443, 10.437], [8.28, 10.356, 7.416], [5.916, 0.54, 12.128], [6.818, 10.139, 8.099], [4.544, 0.043, 5.296], [3.196, 1.702, 10.73], [3.39, 2.845, 13.355], [5.63, 8.14, 12.359], [9.63, 9.387, 9.716], [5.759, 1.071, 5.849], [3.595, 9.379, 7.446], [3.929, 6.441, 11.58], [4.608, 2.344, 10.314], [9.48, 6.137, 7.069], [2.916, 1.677, 12.347], [8.721, 3.647, 7.42], [3.735, 7.748, 5.437], [1.612, 8.83, 9.688], [0.486, 8.895, 5.812], [0.709, 10.194, 11.675], [7.485, 6.355, 11.731], [1.92, 6.02, 6.617], [4.563, 8.34, 8.25], [7.662, 2.091, 11.211], [1.916, 9.595, 5.368], [3.529, 4.639, 9.892], [0.292, 7.362, 5.243], [4.308, 7.968, 11.421], [5.925, 1.216, 13.582], [8.717, 0.44, 5.944], [3.476, 9.358, 5.818], [0.119, 4.393, 5.661], [10.071, 3.192, 6.655], [9.113, 2.791, 11.35], [9.642, 1.796, 5.942], [0.574, 0.648, 8.443], [1.392, 5.501, 11.367], [3.03, 8.784, 12.026], [7.395, 1.593, 14.221], [8.234, 5.179, 7.557], [8.423, 10.196, 11.812], [5.866, 0.78, 7.446], [6.38, 4.967, 22.994], [0.438, 4.524, 14.75], [4.631, 6.08, 22.704], [6.393, 5.909, 18.955], [6.378, 3.594, 24.467], [4.468, 3.447, 20.389], [1.132, 2.303, 24.095], [4.57, 7.006, 18.833], [2.882, 3.594, 24.465], [7.661, 1.92, 19.361], [8.131, 7.554, 24.09], [3.115, 0.65, 19.09], [1.133, 8.809, 22.508], [4.556, 4.449, 18.666], [8.274, 3.436, 20.396], [9.901, 4.816, 20.886], [2.879, 4.967, 22.992], [2.88, 8.844, 24.466], [9.881, -0.28, 22.99], [9.88, 3.597, 24.467], [2.881, 1.153, 24.521], [6.381, 6.403, 24.519], [1.126, 8.721, 20.338], [1.132, 3.558, 22.511], [9.861, 6.082, 19.087], [9.938, 5.693, 16.977], [2.615, 2.281, 20.25], [1.346, -0.349, 18.88], [4.973, 1.664, 19.825], [8.129, 3.558, 22.512], [8.131, 2.303, 24.094], [5.587, 0.133, 14.753], [9.881, 1.155, 24.519], [2.88, 6.403, 24.517], [4.631, 0.832, 22.704], [9.881, 6.406, 24.518], [8.21, 4.734, 18.951], [8.852, 1.034, 16.208], [2.833, 7.444, 20.588], [8.129, 8.808, 22.506], [8.055, -0.655, 18.83], [9.871, 7.464, 20.55], [6.383, -0.568, 20.853], [2.461, 5.082, 16.789], [8.13, 6.083, 22.703], [10.066, 2.364, 20.087], [6.436, 7.367, 20.494], [6.368, 0.444, 19.068], [2.879, 4.815, 20.792], [4.64, -0.731, 18.796], [7.72, 7.293, 16.231], [6.38, -0.282, 22.994], [2.956, -0.56, 20.889], [9.892, -0.55, 20.818], [9.88, 8.846, 24.46], [1.132, 7.554, 24.091], [4.63, 8.805, 22.51], [1.132, 0.835, 22.704], [8.166, 8.581, 20.358], [1.09, 3.516, 20.448], [4.632, 3.556, 22.509], [6.381, 1.153, 24.52], [6.381, 8.844, 24.466], [4.631, 7.551, 24.093], [8.137, 7.224, 18.578], [8.13, 0.834, 22.703], [2.88, -0.282, 22.995], [2.794, 6.074, 19.061], [1.13, 6.083, 22.702], [4.625, 8.452, 20.377], [9.88, 4.969, 22.995], [4.632, 2.302, 24.092], [9.568, 8.354, 16.448], [7.181, 9.386, 16.465], [5.654, 5.449, 13.669], [0.734, 4.559, 16.462], [3.187, 1.773, 17.509], [8.248, 6.551, 14.38], [6.189, 7.742, 14.937], [4.951, 2.515, 13.811], [1.28, 10.192, 15.778], [1.146, 7.258, 18.763], [6.182, 1.443, 17.098], [6.322, 4.449, 20.743], [6.551, 5.898, 16.98], [7.122, 0.532, 15.868], [9.9, 2.24, 10.072], [4.224, 3.33, 16.464], [0.344, 2.866, 16.863], [9.833, 0.753, 18.464], [6.539, 6.845, 13.417], [10.152, 5.915, 12.728], [0.236, 1.701, 14.573], [1.037, 4.7, 18.841], [0.194, 8.932, 15.166], [9.777, 9.961, 14.076], [2.563, 2.786, 14.732], [0.877, 7.526, 14.381]]}, "notes_on_the_results": {"known_limit": "Where our DFT code holds a lanthanide's 4f shell in the core, it uses pslibrary's PAW files with an added f projector. That projector was set by agreement with VASP, so a repeat in VASP isn't wholly independent. "}, "run_times": ["melt and quench of 2 cells with the learned potential PET-MAD, 64 runs (170 atoms): 4,188 to 8,327 s each on 4 vCPUs (AMD EPYC).", "r²SCAN relaxation in our DFT code, 128 runs (170 atoms): 178 to 1,289 s each on 16 vCPUs (AMD EPYC, Intel Xeon).", "HSE06 single point in our DFT code, 4 runs (170 atoms): 519 to 1,327 s each on 16 vCPUs (AMD EPYC, Intel Xeon)."]}